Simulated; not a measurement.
{"formula": "NiAs2O4", "space_group": "P4_2/mbc", "property": "phonon spectrum", "method": {"name": "harmonic phonons by finite displacements in r²SCAN+U", "program": "The DFT code for the forces and phonopy 4.13 for the interpolation, with our own scripts for the force constants and sums", "known_error": "In our tests of r²SCAN on magnetic insulators, mostly with a U, the highest optical frequency at Γ, without any longitudinal shift, was typically 1% from the measured one and at worst 35% (17 crystals), and the entropy, which lacks the spins' part, up to 22% too low (4)."}, "notes": ["The force constants are from frozen waves at 6 distinct wavevectors, on a superlattice that is at least 11 Å across.", "The LO–TO splitting is from Born charges and ε∞ found by perturbation theory with PBEsol+U, on the crystal as relaxed in PBEsol+U, with a U of 6.2 eV on Ni, so the longitudinal modes and the highest frequency are less sure than the rest.", "The sums over the modes are given whether or not the crystal survives to each temperature, and leave out anharmonicity, thermal expansion and the spins' part.", "An instability between the calculated wavevectors could be missed, as could a weak one to a uniform strain.", "The Debye temperature is that of a Debye spectrum with the same mean frequency, and can lie far from the usual one, which rests on the sound waves.", "The dispersion's lines are in the reciprocal axes of the conventional cell, and run from Γ up to the wave that doubles the primitive cell. A point with * is interpolated, which is least sure for the lowest branches, and can make a real mode imaginary. At ζ = 0 the longitudinal modes have their shift for that direction.", "The remaining notes are on the crystal's structure and ground state.", "In our tests on oxides of divalent Mn or Ni, the gap in r²SCAN with a U was mostly too narrow, by up to 1.8 eV.", "r²SCAN+U can choose the wrong magnetic order, or give one to a crystal that really has none."], "structure": {"cell": {"a": 8.263, "c": 5.642}, "sites": [["Ni", "4d", 0, 0.5, 0.25], ["As", "8h", 0.1709, 0.1848, 0], ["O", "8g", 0.1823, 0.6823, 0.25], ["O", "8h", 0.1368, 0.3917, 0]], "relaxed_in": "r²SCAN+U (U = 2.4 eV on Ni)", "starting_structure": "a calculated one from the Materials Project"}, "values": {"has_imaginary_modes": false, "highest_frequency_cm-1": 826, "optical_frequencies_at_gamma_cm-1": [57, 79, 79, 91, 107, 111, 111, 120, 123, 134, 134, 140, 145, 150, 150, 157, 157, 163, 163, 165, 165, 177, 201, 202, 206, 206, 206, 216, 216, 219, 248, 253, 263, 268, 268, 281, 281, 290, 290, 294, 333, 357, 381, 381, 382, 382, 400, 400, 406, 408, 416, 431, 436, 441, 441, 445, 454, 457, 457, 462, 495, 517, 519, 534, 534, 537, 537, 565, 568, 592, 593, 593, 634, 727, 727, 740, 766, 766, 780, 793, 826], "frequencies_at_zone_boundary_cm-1": {"M": [33, 33, 61, 61, 73, 73, 79, 79, 90, 90, 120, 120, 145, 145, 148, 148, 153, 153, 156, 156, 166, 166, 167, 167, 193, 193, 209, 209, 209, 209, 213, 213, 225, 225, 258, 258, 258, 258, 282, 282, 283, 283, 315, 315, 382, 382, 382, 382, 393, 393, 405, 405, 418, 418, 439, 439, 446, 446, 447, 447, 453, 453, 459, 459, 533, 533, 537, 537, 551, 551, 564, 564, 601, 601, 602, 602, 752, 752, 761, 761, 774, 774, 816, 816], "X": [54, 54, 59, 59, 79, 79, 85, 85, 98, 98, 117, 117, 119, 119, 155, 155, 157, 157, 163, 163, 163, 163, 164, 164, 184, 184, 185, 185, 213, 213, 220, 220, 244, 244, 263, 263, 270, 270, 273, 273, 283, 283, 317, 317, 374, 374, 382, 382, 391, 391, 409, 409, 423, 423, 429, 429, 439, 439, 451, 451, 459, 459, 471, 471, 527, 527, 527, 527, 556, 556, 567, 567, 593, 593, 614, 614, 737, 737, 761, 761, 784, 784, 816, 816], "Z": [70, 70, 86, 86, 88, 88, 103, 103, 118, 118, 121, 121, 134, 134, 143, 143, 147, 147, 154, 154, 172, 172, 184, 184, 195, 195, 219, 219, 226, 226, 232, 232, 239, 239, 242, 242, 255, 255, 258, 258, 273, 273, 278, 278, 378, 378, 386, 386, 399, 399, 416, 416, 435, 435, 436, 436, 446, 446, 482, 482, 512, 512, 515, 515, 521, 521, 523, 523, 545, 545, 575, 575, 593, 593, 658, 658, 726, 726, 759, 759, 764, 764, 801, 801], "R": [76, 76, 80, 80, 89, 89, 92, 92, 114, 114, 123, 123, 127, 127, 131, 131, 159, 159, 168, 168, 183, 183, 191, 191, 208, 208, 209, 209, 215, 215, 215, 215, 228, 228, 235, 235, 261, 261, 268, 268, 276, 276, 280, 280, 383, 383, 384, 384, 406, 406, 409, 409, 435, 435, 439, 439, 454, 454, 459, 459, 512, 512, 513, 513, 526, 526, 526, 526, 560, 560, 566, 566, 602, 602, 625, 625, 736, 736, 760, 760, 782, 782, 789, 789], "A": [84, 84, 84, 84, 87, 87, 87, 87, 107, 107, 107, 107, 148, 148, 148, 148, 154, 154, 154, 154, 176, 176, 176, 176, 206, 206, 206, 206, 232, 232, 232, 232, 234, 234, 234, 234, 267, 267, 267, 267, 268, 268, 268, 268, 394, 394, 394, 394, 395, 395, 395, 395, 441, 441, 441, 441, 452, 452, 452, 452, 517, 517, 517, 517, 524, 524, 524, 524, 566, 566, 566, 566, 602, 602, 602, 602, 758, 758, 758, 758, 781, 781, 781, 781]}, "dispersion_cm-1": {"(ζ, 0, 0)": {"ζ = 0": [0, 0, 0, 57, 79, 79, 91, 107, 111, 113, 120, 123, 133, 134, 140, 145, 150, 150, 157, 157, 163, 163, 165, 165, 177, 201, 202, 206, 206, 208, 216, 216, 219, 248, 253, 263, 268, 272, 281, 281, 290, 290, 294, 333, 357, 381, 382, 382, 398, 400, 406, 408, 409, 416, 431, 436, 441, 441, 445, 454, 457, 457, 462, 495, 517, 519, 534, 537, 537, 563, 565, 568, 592, 593, 598, 634, 727, 740, 762, 766, 780, 793, 794, 826], "ζ = 1/4*": [29, 34, 43, 60, 72, 81, 89, 99, 105, 114, 117, 118, 119, 128, 147, 155, 155, 155, 157, 160, 161, 161, 166, 167, 177, 188, 194, 199, 208, 213, 215, 221, 231, 245, 260, 266, 266, 271, 278, 279, 280, 288, 305, 328, 362, 382, 382, 382, 392, 396, 405, 411, 416, 419, 429, 437, 438, 443, 446, 453, 456, 459, 461, 488, 520, 520, 532, 534, 545, 563, 564, 568, 590, 596, 601, 628, 730, 740, 761, 764, 777, 791, 804, 823], "ζ = 1/2": [54, 54, 59, 59, 79, 79, 85, 85, 98, 98, 117, 117, 119, 119, 155, 155, 157, 157, 163, 163, 163, 163, 164, 164, 184, 184, 185, 185, 213, 213, 220, 220, 244, 244, 263, 263, 270, 270, 273, 273, 283, 283, 317, 317, 374, 374, 382, 382, 391, 391, 409, 409, 423, 423, 429, 429, 439, 439, 451, 451, 459, 459, 471, 471, 527, 527, 527, 527, 556, 556, 567, 567, 593, 593, 614, 614, 737, 737, 761, 761, 784, 784, 816, 816]}, "(ζ, ζ, 0)": {"ζ = 0": [0, 0, 0, 57, 79, 79, 91, 107, 111, 113, 120, 123, 133, 134, 140, 145, 150, 150, 157, 157, 163, 163, 165, 165, 177, 201, 202, 206, 206, 208, 216, 216, 219, 248, 253, 263, 268, 272, 281, 281, 290, 290, 294, 333, 357, 381, 382, 382, 398, 400, 406, 408, 409, 416, 431, 436, 441, 441, 445, 454, 457, 457, 462, 495, 517, 519, 534, 537, 537, 563, 565, 568, 592, 593, 598, 634, 727, 740, 762, 766, 780, 793, 794, 826], "ζ = 1/4*": [19, 39, 64, 66, 70, 79, 87, 90, 91, 100, 117, 120, 125, 139, 149, 152, 152, 154, 159, 159, 164, 165, 165, 165, 181, 185, 198, 202, 209, 210, 213, 217, 240, 241, 257, 258, 270, 271, 272, 278, 282, 286, 309, 324, 367, 382, 382, 386, 389, 401, 402, 411, 413, 424, 427, 437, 440, 444, 446, 454, 454, 458, 460, 480, 523, 524, 533, 537, 546, 561, 563, 568, 591, 600, 600, 621, 739, 746, 756, 765, 774, 788, 808, 821], "ζ = 1/2": [33, 33, 61, 61, 73, 73, 79, 79, 90, 90, 120, 120, 145, 145, 148, 148, 153, 153, 156, 156, 166, 166, 167, 167, 193, 193, 209, 209, 209, 209, 213, 213, 225, 225, 258, 258, 258, 258, 282, 282, 283, 283, 315, 315, 382, 382, 382, 382, 393, 393, 405, 405, 418, 418, 439, 439, 446, 446, 447, 447, 453, 453, 459, 459, 533, 533, 537, 537, 551, 551, 564, 564, 601, 601, 602, 602, 752, 752, 761, 761, 774, 774, 816, 816]}, "(0, 0, ζ)": {"ζ = 0": [0, 0, 0, 57, 79, 79, 91, 107, 111, 111, 123, 128, 133, 133, 140, 145, 150, 150, 157, 157, 163, 163, 165, 165, 177, 201, 202, 206, 206, 207, 216, 216, 219, 248, 253, 263, 268, 268, 281, 281, 290, 290, 294, 333, 357, 381, 381, 382, 382, 400, 400, 406, 408, 416, 431, 436, 441, 441, 446, 457, 457, 462, 495, 517, 519, 534, 534, 537, 537, 565, 568, 592, 593, 593, 634, 661, 727, 727, 740, 766, 766, 780, 793, 826], "ζ = 1/4*": [40, 40, 65, 79, 91, 91, 102, 102, 111, 111, 125, 125, 127, 139, 141, 141, 142, 150, 157, 157, 162, 169, 181, 181, 188, 195, 202, 202, 215, 219, 222, 229, 229, 232, 246, 260, 260, 264, 265, 265, 281, 281, 285, 319, 363, 382, 382, 395, 395, 396, 410, 410, 410, 417, 432, 440, 450, 450, 459, 485, 492, 492, 495, 514, 515, 528, 528, 531, 531, 549, 574, 589, 589, 601, 644, 662, 727, 727, 746, 765, 765, 773, 793, 817], "ζ = 1/2": [70, 70, 86, 86, 88, 88, 103, 103, 118, 118, 121, 121, 134, 134, 143, 143, 147, 147, 154, 154, 172, 172, 184, 184, 195, 195, 219, 219, 226, 226, 232, 232, 239, 239, 242, 242, 255, 255, 258, 258, 273, 273, 278, 278, 378, 378, 386, 386, 399, 399, 416, 416, 435, 435, 436, 436, 446, 446, 482, 482, 512, 512, 515, 515, 521, 521, 523, 523, 545, 545, 575, 575, 593, 593, 658, 658, 726, 726, 759, 759, 764, 764, 801, 801]}}, "density_of_states": {"bin_width_cm-1": 50, "percent_of_modes": [1, 9, 9, 12, 10, 9, 1, 7, 10, 5, 9, 5, 3, 0, 2, 6, 1]}, "mean_frequency_cm-1": 350, "mean_frequency_by_element_cm-1": {"Ni": 231, "As": 229, "O": 440}, "debye_temperature_of_the_mean_frequency_K": 671, "widest_gap_cm-1": 64, "branch_groups": [{"branches": 44, "range_cm-1": [0, 333], "kinetic_energy_percent": {"As": 44, "O": 33, "Ni": 24}}, {"branches": 32, "range_cm-1": [357, 662], "kinetic_energy_percent": {"O": 83, "As": 12}}, {"branches": 8, "range_cm-1": [726, 826], "kinetic_energy_percent": {"O": 88, "As": 11}}], "zero_point_energy_meV_per_atom": 65.0, "vibrational_free_energy_meV_per_atom": {"50 K": 65, "100 K": 63, "200 K": 53, "298 K": 35, "600 K": -55, "1000 K": -230}, "vibrational_entropy_J_per_K_mol_atoms": {"50 K": 1.6, "100 K": 5.5, "200 K": 13.7, "298 K": 20.6, "600 K": 35.7, "1000 K": 47.8}, "isochoric_heat_capacity_J_per_K_mol_atoms": {"50 K": 3.3, "100 K": 8.4, "200 K": 15.4, "298 K": 19.2, "600 K": 23.1, "1000 K": 24.3}, "isochoric_specific_heat_at_298_K_J_per_g_K": 0.493, "mean_on_site_force_constant_N_per_m": {"Ni": 224, "As": 355, "O": 221}, "rms_displacement_along_one_axis_at_298_K_Å": {"Ni": 0.079, "As": 0.086, "O": 0.1}, "rms_displacement_along_one_axis_at_0_K_Å": {"Ni": 0.04, "As": 0.039, "O": 0.059}, "rms_displacement_by_axis_at_298_K_Å": {"Ni": {"c": 0.067, "perpendicular to c": 0.084}, "As": {"c": 0.083, "perpendicular to c": 0.087}, "O": {"c": 0.08, "perpendicular to c": 0.109}}}, "ground_state": {"method": "r²SCAN+U", "program": "dft", "energy_above_hull_meV_per_atom": 0, "magnetic_order": "antiferromagnetic"}, "notes_on_the_results": {"notes": ["The optical frequencies at Γ are without the shift of the longitudinal modes, which takes none above the highest.", "The zone's boundary is listed only where a wave doubles the cell. The softest mode there has 45% of its kinetic energy on As, 31% on Ni and 24% on O, and moves the atoms mostly perpendicular to c. Ni moves furthest.", "The forces are those of its calculated antiferromagnetic order at 0 K."]}, "run_times": {"this_property": ["r²SCAN+U single point, 58 runs (spin-polarised): from 23 s (28 atoms, 64 k-points) to 2.0 min (56 atoms, 32 k-points) on 16 vCPUs (AMD EPYC), summing to 84 min.", "PBEsol+U single point (28 atoms, 24 k-points, spin-polarised): 21 s on 4 vCPUs (Intel Xeon Platinum 8488C).", "PBEsol+U single point (28 atoms, 175 k-points, spin-polarised): 24 s on 16 vCPUs (Intel Xeon).", "PBEsol+U relaxation (28 atoms, 24 k-points, spin-polarised, 6 steps): 44 s on 4 vCPUs (Intel Xeon 6975P-C).", "PBEsol+U single point with band energies (28 atoms, 175 k-points, bands at 50 k-points, spin-polarised): 4 s on one H100 GPU.", "PBEsol+U single point with band energies (28 atoms, 175 k-points, bands at 8 k-points, spin-polarised): 1.8 min on 4 vCPUs (AMD EPYC 7R32).", "PBEsol+U DFPT permittivity and Born charges with their ground state (28 atoms, 48 k-points, 96-point k-mesh for the field's response in a reduced basis, spin-polarised): 10 min on 16 vCPUs (Intel Xeon).", "phonopy, phonon spectrum and thermal properties from given force constants (28 atoms): 4 s on 4 vCPUs (AMD EPYC).", "phonopy, phonon density of states from given force constants (28 atoms): 3 s on 4 vCPUs (AMD EPYC).", "phonopy, phonon dispersion from given force constants (28 atoms): 2 s on 4 vCPUs (AMD EPYC).", "Together these used 25 vCPU-hours and 4 s of an H100."]}}